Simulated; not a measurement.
{"formula": "La4Se3S", "space_group": "Cmmm", "property": "relaxed structure and formation energy", "method": {"name": "r²SCAN+rVV10", "program": "dft", "known_error": "On compounds with a large volume per atom in our tests, it missed measured formation enthalpies by 0.06 eV per atom and volumes by 1.7% on average. Its competing phases and elements may have used one too. Put on one zero, their energies agreed within 0.13 meV per atom in nine of ten, but about one magnetic run in fifty ended in another state."}, "notes": ["A learned potential took the relaxation's first steps, and DFT finished it. No distortion of lower symmetry was looked for, except any that an order of spins or orbitals brings, so the crystal may be unstable against one.", "The hull is built from a list of measured and predicted phases of these elements, in the same method. Most of those were relaxed by a learned potential and then loosely by DFT, which in a few left the potential's cell as it was.", "The states at the Fermi level are averaged over about 0.1 eV.", "A label such as La1 counts that element's sites, in the structure's order.", "The formation energy is relative to double hcp La, trigonal Se and orthorhombic S₈.", "Our list of phases has no other structure of this formula, so none was compared."], "structure": {"cell": {"a": 8.543, "b": 12.057, "c": 4.257}, "sites": [["La", "4g", 0.2364, 0, 0], ["La", "4j", 0, 0.2428, 0.5], ["Se", "2c", 0.5, 0, 0.5], ["Se", "4e", 0.25, 0.25, 0], ["S", "2d", 0, 0, 0.5]], "relaxed_in": "r²SCAN+rVV10", "before_relaxation": {"source": "a calculated one from the Alexandria database", "space_group": "Cmmm", "cell": {"a": 8.589, "b": 12.112, "c": 4.26}, "sites": [["La", "4g", 0.2363, 0, 0], ["La", "4j", 0, 0.2429, 0.5], ["Se", "2c", 0.5, 0, 0.5], ["Se", "4e", 0.25, 0.25, 0], ["S", "2d", 0, 0, 0.5]]}}, "values": {"formation_energy_eV_per_atom": -2.319, "energy_above_hull_meV_per_atom": 3, "cohesive_energy_eV_per_atom": 5.83, "band_gap_eV": 0.0, "states_at_fermi_level_per_eV_per_atom": 0.54, "unenhanced_sommerfeld_coefficient_mJ_per_K2_per_mol_of_atoms": 1.28, "density_g_per_cm3": 6.25, "volume_Å3_per_atom": 27.41, "magnetic_order": "none", "dimensions_of_bonding": 3, "is_polar": false, "nearest_neighbours_Å": {"La–S": 2.93, "La–Se": 3.02}, "neighbours": {"La1": "2 S at 2.93 Å, 4 Se (2 at 3.02 and 2 at 3.10 Å) and 7 La (1 at 4.04, 4 at 4.14 and 2 at 4.26 Å) [LaS₂Se₄ octahedron, angles 87 to 93°]", "La2": "1 S at 2.93 Å and 5 Se (4 at 3.02 and 1 at 3.10 Å) [LaSSe₅ octahedron]", "Se1": "6 La at 3.10 Å", "Se2": "6 La at 3.02 Å", "S": "6 La at 2.93 Å"}, "lowest_mixture_of_other_formulas": [{"formula": "LaSe", "space_group": "Fm-3m", "share_of_atoms": 0.75, "formation_energy_eV_per_atom": -2.274, "structure_is_from": "the Materials Project"}, {"formula": "LaS", "space_group": "Fm-3m", "share_of_atoms": 0.25, "formation_energy_eV_per_atom": -2.466, "structure_is_from": "the Materials Project"}], "energy_above_that_mixture_meV_per_atom": 3}, "notes_on_the_results": {"notes": ["Through its 4 Se and 2 S, La1 shares edges with 12 La, and corners with 6 La (La–S/Se–La 180°). Through its 5 Se and 1 S, La2 shares edges with 12 La, and corners with 6 La (La–S/Se–La 180°).", "The relaxed crystal is itself among the listed phases, one from Alexandria.", "No lower state came from starting with parallel spins."]}, "run_times": {"relaxation_and_ground_state": ["The learned potential PET-MAD, first guess at the structure, which DFT may not use (8 atoms): 9 s on 4 vCPUs (Intel Xeon).", "r²SCAN+rVV10 single point, 5 runs (8 atoms): from 11 s (128 k-points, light settings) to 22 s (384 k-points) on 4 vCPUs (AMD EPYC), summing to 88 s.", "r²SCAN+rVV10 relaxation, 2 runs (8 atoms): 9 s (180 k-points, 5 steps) and 12 s (384 k-points, 4 steps) on 16 vCPUs (AMD EPYC).", "r²SCAN+rVV10 single point with band energies (8 atoms, 224 k-points, bands at 168 k-points): 12 s on 16 vCPUs (AMD EPYC).", "Together these used 15 vCPU-minutes."]}}